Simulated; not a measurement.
{"material": "amorphous Ga₃₀As₅S₆₅", "family": "infrared chalcogenide glasses", "design": {"base": "S", "second": "As", "second_percent": 5, "third": "Ga", "third_percent": 30, "fourth": null, "fourth_percent": 0}, "nominal_atomic_percent": {"As": 5.0, "Ga": 30.0, "S": 65.0}, "method": "One cell of this glass, which learned potentials quenched from the melt and DFT then relaxed. One cell's values scatter about the glass's. The melts were cooled under a load, which was chosen to bring six trial glasses near their measured densities. So fast a quench leaves more disorder than a real glass has, and the composition may really crystallise or unmix. VASP then calculated the cells in r²SCAN+rVV10 at one k-point, without spin. A cell counts as relaxed if no force is over 0.15 eV/Å. A learned potential proposes how the ions follow a strain or a field, and directions in which it slides are pinned. That can leave one cell's modulus a fifth too high. The moduli are Voigt's averages, an upper bound. Neighbours are counted within 0.4 Å of the sum of their covalent radii but not across four-membered rings, and their means are over the atoms. The mean bond length averages each kind of bond's median. The formation energy is from the elements' crystals and molecules, whose runs had their own cutoff and k-meshes, with no correction. The electrons' responses are plain r²SCAN's. The spectrum is of independent electrons on a finer mesh, with the empty bands raised by HSE06's shift. Tauc's line is fitted where α is 100,000 to 400,000 per cm. The index is at 1550 nm, from that spectrum alone. The index leaves out the defects' absorption, below the Tauc gap or under 0.25 eV in r²SCAN. A nearly gapless cell's index can be a fifth from the others'.", "check_against_measurements": {"summary": "Against measurements on chalcogenide films and glasses, this method's mean error, and its root-mean-square error in a change, were: density 3% low and 4% (32 cases, and 1 with no value); Young's modulus 14% low and 20% (32 cases); index 7% high and 11% (18 cases); dielectric constant κ 4% high and 24% (8 cases, and 2 with no value); Tauc gap 22% low and 29% (27 cases). Over amorphous materials of all sorts, they were 1% high and 2% for 50 bond lengths, and 1% high and 13% for 53 coordination numbers. Between like materials the Tauc gap did no better than predicting no change. There were too few cases to judge dielectric constant κ. No formation energy or thermal conductivity was compared.", "properties": {"density": {"bar": "met", "least_change_taken_as_resolved": "10%"}, "Young's modulus": {"bar": "missed, with an error in a change of 20%, against a bar of 13% and 44% for predicting no change", "least_change_taken_as_resolved": "22%"}, "refractive index": {"bar": "missed, with an error in a change of 11%, against a bar of 3.5% and 22% for predicting no change", "least_change_taken_as_resolved": "13%"}, "mean bond length": {"bar": "missed, with an error in a change of 2.7% among films, against a bar of 2% and 22% for predicting no change", "least_change_taken_as_resolved": "4%"}, "mean coordination number": {"bar": "missed, with an error in a change of 13% (15% among films), against a bar of 10% and 69% for predicting no change", "least_change_taken_as_resolved": "17%"}}, "failed": {"Tauc gap, between like materials": "an error in a change of 29%, against a bar of 9% and 24% for predicting no change"}}, "atoms_in_the_cell": {"As": 5, "Ga": 29, "S": 63}, "density_g_per_cm3": 3.267, "youngs_modulus_gpa": 28.447, "mean_coordination": 2.969, "mean_bond_length_angstrom": 2.292, "formation_energy_ev_per_atom": -0.472, "bulk_modulus_gpa": 23.848, "shear_modulus_gpa": 10.931, "failures": [], "structure_from_the_learned_potential": {"cubic_cell_side_angstrom": 13.174, "positions_angstrom": {"As": [[1.787, 3.598, 8.148], [11.027, 12.804, 11.613], [0.92, 8.827, 0.746], [2.607, 12.665, 7.148], [10.048, 3.286, 11.753]], "Ga": [[12.674, 1.588, 1.079], [4.991, 1.317, 2.269], [11.633, 9.352, 6.739], [12.249, 5.463, 10.644], [12.81, 5.53, 2.206], [7.833, 12.282, 12.97], [7.031, 8.726, 12.535], [9.936, 12.187, 3.125], [3.163, 1.153, 12.592], [1.662, 4.034, 12.348], [10.641, 2.687, 3.678], [11.594, 3.287, 7.422], [8.344, 6.886, 6.653], [5.846, 12.403, 7.433], [4.472, 11.308, 4.331], [3.927, 1.795, 5.268], [7.755, 0.742, 10.056], [1.697, 9.703, 11.115], [11.265, 5.844, 4.937], [7.756, 9.978, 2.596], [4.411, 4.94, 6.387], [6.32, 4.315, 3.407], [9.105, 6.882, 10.275], [5.949, 7.888, 4.999], [8.573, 10.554, 6.324], [4.991, 11.673, 10.991], [0.908, 8.324, 4.819], [6.669, 4.23, 9.163], [3.642, 4.269, 1.64]], "S": [[1.908, 8.155, 6.943], [8.534, 5.291, 11.915], [10.647, 7.247, 6.54], [12.712, 3.156, 2.788], [12.28, 7.966, 1.442], [6.798, 2.624, 1.975], [4.615, 7.85, 10.629], [6.688, 11.846, 9.476], [5.641, 9.518, 3.391], [3.129, 2.518, 2.937], [0.306, 6.091, 4.393], [10.2, 10.531, 7.874], [12.684, 10.025, 4.928], [10.253, 3.923, 5.669], [12.449, 1.254, 7.022], [11.265, 7.422, 10.33], [10.174, 0.718, 4.533], [3.969, 6.93, 5.375], [7.682, 12.583, 6.236], [7.078, 8.79, 6.857], [9.354, 4.16, 2.406], [2.359, 10.904, 3.449], [3.815, 9.728, 10.16], [4.264, 10.895, 6.603], [2.325, 8.917, 2.915], [10.462, 5.867, 2.713], [11.592, 4.597, 12.726], [2.085, 0.267, 5.164], [5.114, 5.804, 2.239], [7.852, 12.236, 2.107], [1.06, 10.83, 13.046], [1.6, 7.673, 12.192], [6.012, 10.832, 12.843], [8.34, 8.409, 1.139], [0.022, 4.865, 7.582], [9.65, 11.17, 12.225], [13.095, 12.967, 2.399], [7.276, 2.198, 8.424], [1.337, 5.279, 10.535], [4.697, 5.121, 8.584], [8.524, 5.513, 8.44], [5.42, 0.186, 4.213], [3.884, 3.412, 12.6], [2.498, 3.63, 5.954], [1.633, 5.38, 1.058], [0.883, 1.872, 12.448], [0.773, 1.488, 8.388], [10.599, 1.263, 0.126], [11.664, 11.68, 1.734], [7.573, 6.318, 4.554], [4.97, 7.632, 12.598], [7.205, 1.094, 12.187], [5.825, 3.404, 5.432], [4.056, 13.006, 0.93], [3.253, 13.051, 10.71], [6.662, 4.674, 11.429], [10.03, 0.494, 9.829], [0.286, 8.572, 8.225], [0.464, 10.351, 9.286], [7.81, 8.672, 10.441], [4.319, 0.976, 7.574], [11.29, 3.55, 9.785], [9.43, 10.113, 4.184]]}}, "structure_relaxed_by_dft": {"cubic_cell_side_angstrom": 13.094, "positions_angstrom": {"As": [[1.785, 3.553, 8.088], [10.99, 12.702, 11.555], [1.023, 8.65, 0.768], [2.514, 12.6, 7.092], [10.044, 3.259, 11.837]], "Ga": [[12.576, 1.651, 1.142], [4.907, 1.262, 2.226], [11.579, 9.376, 6.742], [12.179, 5.39, 10.554], [12.629, 5.597, 2.151], [7.75, 12.218, 12.881], [6.969, 8.737, 12.484], [9.896, 12.149, 3.112], [3.041, 1.108, 12.526], [1.689, 4.039, 12.329], [10.501, 2.723, 3.698], [11.473, 3.222, 7.388], [8.302, 6.985, 6.694], [5.748, 12.317, 7.353], [4.403, 11.207, 4.302], [3.965, 1.772, 5.238], [7.73, 0.687, 9.92], [1.701, 9.602, 11.057], [11.098, 5.867, 4.934], [7.72, 9.96, 2.599], [4.414, 4.903, 6.228], [6.49, 4.177, 3.231], [9.059, 6.814, 10.25], [5.91, 7.877, 5.012], [8.501, 10.527, 6.289], [4.922, 11.562, 10.876], [0.854, 8.283, 4.819], [6.656, 4.196, 9.026], [3.717, 4.265, 1.613]], "S": [[1.878, 8.08, 6.915], [8.352, 5.281, 11.949], [10.61, 7.26, 6.617], [12.575, 3.233, 2.811], [12.184, 7.878, 1.356], [6.75, 2.448, 1.796], [4.769, 7.766, 10.455], [6.648, 11.726, 9.372], [5.61, 9.449, 3.343], [3.121, 2.561, 2.948], [0.221, 6.08, 4.371], [10.105, 10.542, 7.875], [12.667, 10.09, 4.968], [10.097, 3.928, 5.697], [12.414, 1.241, 6.92], [11.212, 7.374, 10.3], [10.16, 0.721, 4.555], [3.917, 6.868, 5.219], [7.606, 12.588, 6.168], [6.956, 8.837, 6.913], [9.127, 4.181, 2.452], [2.32, 10.798, 3.366], [3.834, 9.575, 10.017], [4.199, 10.778, 6.567], [2.345, 8.796, 2.959], [10.225, 5.913, 2.752], [11.507, 4.678, 12.724], [2.092, 0.267, 5.077], [5.279, 5.76, 2.157], [7.806, 12.215, 2.089], [1.187, 10.69, 13.026], [1.644, 7.522, 12.038], [5.896, 10.796, 12.794], [8.359, 8.425, 1.098], [13.071, 4.809, 7.583], [9.595, 11.066, 12.173], [13.085, 12.872, 2.298], [7.329, 2.176, 8.292], [1.362, 5.262, 10.46], [4.697, 5.117, 8.443], [8.504, 5.499, 8.416], [5.428, 0.134, 4.176], [3.884, 3.314, 12.503], [2.462, 3.611, 5.887], [1.675, 5.356, 1.113], [0.794, 1.91, 12.36], [0.776, 1.451, 8.34], [10.475, 1.27, 0.177], [11.582, 11.646, 1.655], [7.542, 6.348, 4.665], [5.032, 7.459, 12.429], [7.119, 1.093, 12.023], [5.864, 3.37, 5.308], [3.801, 12.86, 1.019], [3.144, 12.901, 10.651], [6.598, 4.549, 11.351], [10.018, 0.389, 9.742], [0.308, 8.533, 8.227], [0.521, 10.342, 9.25], [7.858, 8.702, 10.398], [4.254, 0.983, 7.545], [11.253, 3.412, 9.808], [9.398, 10.057, 4.183]]}}, "run_times": ["melt and quench on a learned NEP in LAMMPS, and an anneal on PET-MAD-S 1.6, 6 runs (97 to 103 atoms): 1,010 to 1,397 s each on 4 vCPUs (AMD EPYC).", "r²SCAN+rVV10 relaxation in VASP, 6 runs (97 to 103 atoms): 630 to 2,102 s each on 16 vCPUs (AMD EPYC, Intel Xeon).", "a step, with no result, 4 runs: 97 to 141 s each on 16 vCPUs (AMD EPYC, Intel Xeon).", "r²SCAN+rVV10 elastic constants in VASP, 6 runs (97 to 103 atoms): 697 to 1,246 s each on 16 vCPUs (AMD EPYC, Intel Xeon).", "HSE06 levels in VASP, 4 runs (97 to 103 atoms): 499 to 1,416 s each on 16 vCPUs (AMD EPYC, Intel Xeon).", "r²SCAN optical spectrum in VASP, 4 runs (97 to 103 atoms): 740 to 783 s each on 16 vCPUs (AMD EPYC, Intel Xeon)."]}